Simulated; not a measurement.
{"series": "Responses to fields and strains: ZrO2 with n C on cation sites, in a cell of 32 formula units, stress-free", "what_changes": "the number n", "about": "These values are gathered from the members' own records, and the series may have further members that aren't given here. A pair of members is compared in the methods that have both. The methods disagree on it if two put it in opposite orders, each by more than any stated margin, and it's otherwise too close to tell if one is within that margin. Signs are counted likewise. A percentage is null where the mean size is within the margin. Agreement between methods doesn't show that they're right.", "quantities": [{"quantity": "the polar phase's mean static permittivity", "methods_and_checks": ["DFT, for one domain at 0 K, from structures that the learned potential PET-MAD proposed. Each functional has its own relaxations. Against measurements, the static permittivity of stress-free cells in r²SCAN+rVV10 had errors of −31 to +145% (8 values) in HfO2 and its alloys and −11 to +27% (6 values) in ZrO2 and its alloys."], "members": [{"member": "n = 0 (Zr32O64)", "r²SCAN+rVV10": 25.0, "r²SCAN": 25.8, "PBEsol": 26.4, "LDA": 24.5, "HSE06": 24.8}, {"member": "n = 1 (Zr31CO64)", "r²SCAN+rVV10": 24.2, "r²SCAN": 25.0, "PBEsol": 25.5, "LDA": 23.8, "HSE06": 24.0}, {"member": "n = 2 (Zr30C2O64)", "r²SCAN+rVV10": 23.6, "r²SCAN": 24.4, "PBEsol": 24.8, "LDA": 23.2, "HSE06": 23.6}, {"member": "n = 4 (Zr28C4O64)", "note": "No value in r²SCAN+rVV10. It relaxed to a structure nearer to the tetragonal phase."}], "agreement": {"margin": 0.2, "all methods": {"on_each_member's_sign": {"agree": 3, "disagree": 0}, "on_each_pair's_order": {"agree": 3, "disagree": 0}}, "r²SCAN against r²SCAN+rVV10": {"on_each_member's_sign": {"agree": 3, "disagree": 0}, "on_each_pair's_order": {"agree": 3, "disagree": 0}, "mean_difference": 0.8, "mean_absolute_difference_as_percent_of_the_mean_size": 3.3, "mean_absolute_difference_in_changes_between_members_as_percent_of_their_mean_size": 0.0}, "PBEsol against r²SCAN+rVV10": {"on_each_member's_sign": {"agree": 3, "disagree": 0}, "on_each_pair's_order": {"agree": 3, "disagree": 0}, "mean_difference": 1.3, "mean_absolute_difference_as_percent_of_the_mean_size": 5.4, "mean_absolute_difference_in_changes_between_members_as_percent_of_their_mean_size": 14.3}, "LDA against r²SCAN+rVV10": {"on_each_member's_sign": {"agree": 3, "disagree": 0}, "on_each_pair's_order": {"agree": 3, "disagree": 0}, "mean_difference": -0.433, "mean_absolute_difference_as_percent_of_the_mean_size": 1.8, "mean_absolute_difference_in_changes_between_members_as_percent_of_their_mean_size": 7.1}, "HSE06 against r²SCAN+rVV10": {"on_each_member's_sign": {"agree": 3, "disagree": 0}, "on_each_pair's_order": {"agree": 3, "disagree": 0}, "mean_difference": -0.133, "mean_absolute_difference_as_percent_of_the_mean_size": 0.5, "mean_absolute_difference_in_changes_between_members_as_percent_of_their_mean_size": 14.3}}}, {"quantity": "the polar phase's e33, in C/m²", "methods_and_checks": ["DFT, for one domain at 0 K, from structures that the learned potential PET-MAD proposed. Each functional has its own relaxations. Signs are for an axis along the polarisation, as counted from the fluorite structure. This quantity wasn't checked against measurements in HfO2 or ZrO2."], "members": [{"member": "n = 0 (Zr32O64)", "r²SCAN+rVV10": -1.66, "r²SCAN": -1.48, "PBEsol": -1.56, "LDA": -1.78, "HSE06": -1.41}, {"member": "n = 1 (Zr31CO64)", "r²SCAN+rVV10": -1.27, "r²SCAN": -1.11, "PBEsol": -1.18, "LDA": -1.38, "HSE06": -1.06}, {"member": "n = 2 (Zr30C2O64)", "r²SCAN+rVV10": -0.86, "r²SCAN": -0.75, "PBEsol": -0.8, "LDA": -0.95, "HSE06": -0.71}, {"member": "n = 4 (Zr28C4O64)", "note": "No value in r²SCAN+rVV10. It relaxed to a structure nearer to the tetragonal phase."}], "agreement": {"margin": 0.015, "all methods": {"on_each_member's_sign": {"agree": 3, "disagree": 0}, "on_each_pair's_order": {"agree": 3, "disagree": 0}}, "r²SCAN against r²SCAN+rVV10": {"on_each_member's_sign": {"agree": 3, "disagree": 0}, "on_each_pair's_order": {"agree": 3, "disagree": 0}, "mean_difference": 0.15, "mean_absolute_difference_as_percent_of_the_mean_size": 11.9, "mean_absolute_difference_in_changes_between_members_as_percent_of_their_mean_size": 8.7}, "PBEsol against r²SCAN+rVV10": {"on_each_member's_sign": {"agree": 3, "disagree": 0}, "on_each_pair's_order": {"agree": 3, "disagree": 0}, "mean_difference": 0.0833, "mean_absolute_difference_as_percent_of_the_mean_size": 6.6, "mean_absolute_difference_in_changes_between_members_as_percent_of_their_mean_size": 5.0}, "LDA against r²SCAN+rVV10": {"on_each_member's_sign": {"agree": 3, "disagree": 0}, "on_each_pair's_order": {"agree": 3, "disagree": 0}, "mean_difference": -0.107, "mean_absolute_difference_as_percent_of_the_mean_size": 8.4, "mean_absolute_difference_in_changes_between_members_as_percent_of_their_mean_size": 3.8}, "HSE06 against r²SCAN+rVV10": {"on_each_member's_sign": {"agree": 3, "disagree": 0}, "on_each_pair's_order": {"agree": 3, "disagree": 0}, "mean_difference": 0.203, "mean_absolute_difference_as_percent_of_the_mean_size": 16.1, "mean_absolute_difference_in_changes_between_members_as_percent_of_their_mean_size": 12.5}}}, {"quantity": "the polar phase's d33 with its plane clamped, in pm/V", "methods_and_checks": ["DFT, for one domain at 0 K, from structures that the learned potential PET-MAD proposed. Each functional has its own relaxations. Signs are for an axis along the polarisation, as counted from the fluorite structure. This quantity wasn't checked against measurements in HfO2 or ZrO2."], "members": [{"member": "n = 0 (Zr32O64)", "r²SCAN+rVV10": -4.43, "r²SCAN": -3.9, "PBEsol": -4.29, "LDA": -4.76, "HSE06": -3.56}, {"member": "n = 1 (Zr31CO64)", "r²SCAN+rVV10": -3.43, "r²SCAN": -3.01, "PBEsol": -3.3, "LDA": -3.71, "HSE06": -2.77}, {"member": "n = 2 (Zr30C2O64)", "r²SCAN+rVV10": -2.38, "r²SCAN": -2.1, "PBEsol": -2.28, "LDA": -2.59, "HSE06": -1.95}, {"member": "n = 4 (Zr28C4O64)", "note": "No value in r²SCAN+rVV10. It relaxed to a structure nearer to the tetragonal phase."}], "agreement": {"margin": 0.05, "all methods": {"on_each_member's_sign": {"agree": 3, "disagree": 0}, "on_each_pair's_order": {"agree": 3, "disagree": 0}}, "r²SCAN against r²SCAN+rVV10": {"on_each_member's_sign": {"agree": 3, "disagree": 0}, "on_each_pair's_order": {"agree": 3, "disagree": 0}, "mean_difference": 0.41, "mean_absolute_difference_as_percent_of_the_mean_size": 12.0, "mean_absolute_difference_in_changes_between_members_as_percent_of_their_mean_size": 12.2}, "PBEsol against r²SCAN+rVV10": {"on_each_member's_sign": {"agree": 3, "disagree": 0}, "on_each_pair's_order": {"agree": 3, "disagree": 0}, "mean_difference": 0.123, "mean_absolute_difference_as_percent_of_the_mean_size": 3.6, "mean_absolute_difference_in_changes_between_members_as_percent_of_their_mean_size": 2.0}, "LDA against r²SCAN+rVV10": {"on_each_member's_sign": {"agree": 3, "disagree": 0}, "on_each_pair's_order": {"agree": 3, "disagree": 0}, "mean_difference": -0.273, "mean_absolute_difference_as_percent_of_the_mean_size": 8.0, "mean_absolute_difference_in_changes_between_members_as_percent_of_their_mean_size": 5.9}, "HSE06 against r²SCAN+rVV10": {"on_each_member's_sign": {"agree": 3, "disagree": 0}, "on_each_pair's_order": {"agree": 3, "disagree": 0}, "mean_difference": 0.653, "mean_absolute_difference_as_percent_of_the_mean_size": 19.1, "mean_absolute_difference_in_changes_between_members_as_percent_of_their_mean_size": 21.5}}}, {"quantity": "the tetragonal phase's mean static permittivity", "methods_and_checks": ["DFT, for one domain at 0 K, from structures that the learned potential PET-MAD proposed. Each functional has its own relaxations. Against measurements, the static permittivity of stress-free cells in r²SCAN+rVV10 had errors of −31 to +145% (8 values) in HfO2 and its alloys and −11 to +27% (6 values) in ZrO2 and its alloys."], "members": [{"member": "n = 0 (Zr32O64)", "r²SCAN+rVV10": 48.7, "r²SCAN": 56.8, "PBEsol": 51.5, "LDA": 40.2, "HSE06": 52.3}, {"member": "n = 1 (Zr31CO64)", "note": "In r²SCAN and HSE06 the tetragonal cell has distorted with the cell's own period, and only 52 to 77% of the Hf and Zr that could have eight bonds keep them. That can halve its permittivity. The other methods are in a less distorted form. In r²SCAN+rVV10 the tetragonal cell would deform if it were wholly free, so its permittivity is only that of a held cell. The other methods weren't tested for that.", "PBEsol": 49.8, "LDA": 38.2, "HSE06": 33.6}, {"member": "n = 2 (Zr30C2O64)", "note": "In every method the tetragonal cell has distorted with the cell's own period, and only 30 to 43% of the Hf and Zr that could have eight bonds keep them. That can halve its permittivity.", "r²SCAN+rVV10": 30.2, "r²SCAN": 30.1, "PBEsol": 30.1, "LDA": 29.1, "HSE06": 28.4}, {"member": "n = 4 (Zr28C4O64)", "note": "No value in r²SCAN+rVV10. It distorted past our own limits for counting it as that phase."}]}, {"quantity": "the monoclinic phase's mean static permittivity", "methods_and_checks": ["DFT, for one domain at 0 K, from structures that the learned potential PET-MAD proposed. Each functional has its own relaxations. Against measurements, the static permittivity of stress-free cells in r²SCAN+rVV10 had errors of −31 to +145% (8 values) in HfO2 and its alloys and −11 to +27% (6 values) in ZrO2 and its alloys."], "members": [{"member": "n = 0 (Zr32O64)", "r²SCAN+rVV10": 19.8, "r²SCAN": 20.1, "PBEsol": 20.6, "LDA": 19.5, "HSE06": 19.2}, {"member": "n = 1 (Zr31CO64)", "r²SCAN+rVV10": 18.9, "r²SCAN": 19.3, "PBEsol": 19.8, "LDA": 18.6, "HSE06": 18.6}, {"member": "n = 2 (Zr30C2O64)", "r²SCAN+rVV10": 18.4, "r²SCAN": 18.9, "PBEsol": 19.3, "LDA": 18.1, "HSE06": 18.2}, {"member": "n = 4 (Zr28C4O64)", "r²SCAN+rVV10": 16.7, "r²SCAN": 17.2, "PBEsol": 17.6, "LDA": 16.5, "HSE06": 16.7}], "agreement": {"margin": 0.2, "all methods": {"on_each_member's_sign": {"agree": 4, "disagree": 0}, "on_each_pair's_order": {"agree": 6, "disagree": 0}}, "r²SCAN against r²SCAN+rVV10": {"on_each_member's_sign": {"agree": 4, "disagree": 0}, "on_each_pair's_order": {"agree": 6, "disagree": 0}, "mean_difference": 0.425, "mean_absolute_difference_as_percent_of_the_mean_size": 2.3, "mean_absolute_difference_in_changes_between_members_as_percent_of_their_mean_size": 7.1}, "PBEsol against r²SCAN+rVV10": {"on_each_member's_sign": {"agree": 4, "disagree": 0}, "on_each_pair's_order": {"agree": 6, "disagree": 0}, "mean_difference": 0.875, "mean_absolute_difference_as_percent_of_the_mean_size": 4.7, "mean_absolute_difference_in_changes_between_members_as_percent_of_their_mean_size": 3.1}, "LDA against r²SCAN+rVV10": {"on_each_member's_sign": {"agree": 4, "disagree": 0}, "on_each_pair's_order": {"agree": 6, "disagree": 0}, "mean_difference": -0.275, "mean_absolute_difference_as_percent_of_the_mean_size": 1.5, "mean_absolute_difference_in_changes_between_members_as_percent_of_their_mean_size": 3.1}, "HSE06 against r²SCAN+rVV10": {"on_each_member's_sign": {"agree": 4, "disagree": 0}, "on_each_pair's_order": {"agree": 6, "disagree": 0}, "mean_difference": -0.275, "mean_absolute_difference_as_percent_of_the_mean_size": 1.5, "mean_absolute_difference_in_changes_between_members_as_percent_of_their_mean_size": 19.4}}}]}